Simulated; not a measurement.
{"material": "amorphous Ge₄₇Sb₁₇Se₂₁Te₁₅", "family": "selector and phase-change alloys", "design": {"base": "Ge", "second": "Sb", "second_percent": 17, "third": "Se", "third_percent": 21, "fourth": "Te", "fourth_percent": 15}, "nominal_atomic_percent": {"Ge": 47.0, "Sb": 17.0, "Se": 21.0, "Te": 15.0}, "method": "One cell of this glass, which learned potentials quenched from the melt and DFT then relaxed. One cell's values scatter about the glass's. The melts were cooled under a load, which was chosen to bring six trial glasses near their measured densities. So fast a quench leaves more disorder than a real glass has, and the composition may really crystallise or unmix. VASP then calculated the cells in r²SCAN+rVV10 at one k-point, without spin. A cell counts as relaxed if no force is over 0.15 eV/Å. A learned potential proposes how the ions follow a strain or a field, and directions in which it slides are pinned. That can leave one cell's modulus a fifth too high. The moduli are Voigt's averages, an upper bound. Neighbours are counted within 0.4 Å of the sum of their covalent radii but not across four-membered rings, and their means are over the atoms. The mean bond length averages each kind of bond's median. The formation energy is from the elements' crystals and molecules, whose runs had their own cutoff and k-meshes, with no correction. The electrons' responses are plain r²SCAN's. The spectrum is of independent electrons on a finer mesh, with the empty bands raised by HSE06's shift. Tauc's line is fitted where α is 100,000 to 400,000 per cm. The index is at 1550 nm, from that spectrum alone. The index leaves out the defects' absorption, below the Tauc gap or under 0.25 eV in r²SCAN. A nearly gapless cell's index can be a fifth from the others'.", "check_against_measurements": {"summary": "Against measurements on chalcogenide films and glasses, this method's mean error, and its root-mean-square error in a change, were: density 3% low and 4% (32 cases, and 1 with no value); Young's modulus 14% low and 20% (32 cases); index 7% high and 11% (18 cases); dielectric constant κ 4% high and 24% (8 cases, and 2 with no value); Tauc gap 22% low and 29% (27 cases). Over amorphous materials of all sorts, they were 1% high and 2% for 50 bond lengths, and 1% high and 13% for 53 coordination numbers. Between like materials the Tauc gap did no better than predicting no change. There were too few cases to judge dielectric constant κ. No formation energy or thermal conductivity was compared.", "properties": {"density": {"bar": "met", "least_change_taken_as_resolved": "10%"}, "Young's modulus": {"bar": "missed, with an error in a change of 20%, against a bar of 13% and 44% for predicting no change", "least_change_taken_as_resolved": "22%"}, "refractive index": {"bar": "missed, with an error in a change of 11%, against a bar of 3.5% and 22% for predicting no change", "least_change_taken_as_resolved": "13%"}, "mean bond length": {"bar": "missed, with an error in a change of 2.7% among films, against a bar of 2% and 22% for predicting no change", "least_change_taken_as_resolved": "4%"}, "mean coordination number": {"bar": "missed, with an error in a change of 13% (15% among films), against a bar of 10% and 69% for predicting no change", "least_change_taken_as_resolved": "17%"}}, "failed": {"Tauc gap, between like materials": "an error in a change of 29%, against a bar of 9% and 24% for predicting no change"}}, "atoms_in_the_cell": {"Ge": 48, "Sb": 18, "Se": 21, "Te": 15}, "density_g_per_cm3": 5.142, "youngs_modulus_gpa": 29.729, "mean_coordination": 3.137, "mean_bond_length_angstrom": 2.591, "formation_energy_ev_per_atom": 0.029, "refractive_index": 4.299, "tauc_gap_ev": 0.537, "bulk_modulus_gpa": 22.252, "shear_modulus_gpa": 11.637, "hse06_gap_between_levels_at_gamma_ev": 0.331, "failures": ["It gave no response to a field. Its gap in r²SCAN is under 0.25 eV, which is too narrow for a finite field."], "structure_from_the_learned_potential": {"cubic_cell_side_angstrom": 14.314, "positions_angstrom": {"Ge": [[9.005, 11.359, 3.545], [8.54, 10.161, 10.746], [4.494, 12.26, 3.542], [2.053, 12.091, 3.481], [6.751, 7.465, 4.551], [2.671, 6.303, 11.18], [1.104, 13.443, 5.302], [10.035, 6.534, 11.2], [2.379, 0.682, 6.763], [13.536, 1.445, 9.727], [2.844, 3.522, 13.763], [9.64, 3.995, 8.344], [5.027, 6.05, 11.859], [2.095, 4.127, 10.136], [0.249, 3.576, 4.458], [10.375, 5.049, 3.026], [12.382, 8.189, 13.544], [13.456, 7.33, 9.434], [11.864, 13.017, 5.392], [9.993, 8.514, 9.696], [1.386, 0.304, 8.996], [9.009, 8.047, 7.444], [8.489, 4.539, 14.295], [12.477, 6.589, 11.631], [5.847, 11.747, 1.405], [2.631, 12.057, 0.116], [1.296, 9.784, 12.477], [7.962, 11.771, 6.934], [13.491, 4.68, 12.785], [10.119, 7.591, 2.311], [6.399, 9.198, 10.042], [10.131, 8.624, 0.073], [3.064, 6.087, 4.973], [9.756, 1.047, 6.392], [6.594, 6.634, 10.092], [10.457, 0.49, 12.091], [1.301, 8.239, 10.415], [1.934, 3.034, 6.149], [12.495, 3.59, 5.886], [0.278, 2.944, 11.39], [3.194, 6.519, 7.409], [5.631, 12.715, 7.106], [7.037, 0.0, 9.724], [9.496, 5.778, 6.622], [6.442, 9.967, 13.942], [8.823, 6.842, 13.349], [8.534, 3.281, 12.155], [8.453, 4.926, 10.28]], "Sb": [[0.576, 12.123, 9.383], [11.864, 8.993, 3.829], [3.317, 0.383, 10.864], [6.157, 7.176, 14.021], [12.761, 4.632, 1.073], [8.964, 10.895, 13.358], [5.766, 5.839, 7.703], [0.286, 9.095, 6.253], [12.346, 3.647, 8.592], [12.418, 13.42, 10.576], [6.441, 8.589, 7.0], [13.973, 11.795, 6.758], [5.03, 0.892, 6.452], [13.5, 13.5, 13.233], [1.054, 4.946, 7.876], [0.372, 2.574, 1.967], [5.222, 3.483, 12.508], [4.411, 2.827, 9.816]], "Se": [[1.986, 12.083, 12.125], [6.412, 4.924, 1.084], [0.769, 5.975, 4.267], [4.601, 13.362, 0.14], [1.009, 13.027, 1.541], [11.559, 0.058, 7.492], [9.585, 3.198, 1.527], [3.92, 3.858, 5.09], [1.408, 1.654, 13.053], [10.926, 2.926, 11.909], [11.267, 11.204, 2.573], [13.351, 10.349, 13.082], [4.429, 11.177, 5.683], [2.872, 3.332, 1.788], [13.586, 0.271, 4.329], [8.588, 13.575, 5.299], [11.291, 14.242, 14.303], [10.664, 2.537, 4.72], [8.202, 2.216, 7.747], [5.035, 9.688, 11.981], [12.172, 9.417, 9.424]], "Te": [[4.854, 12.501, 9.63], [2.603, 9.038, 8.158], [10.272, 9.886, 6.055], [11.939, 6.183, 5.89], [8.005, 5.095, 4.548], [1.393, 9.573, 3.707], [4.831, 0.518, 3.692], [13.613, 7.332, 1.407], [7.686, 0.724, 12.381], [7.833, 8.875, 2.618], [8.091, 12.993, 1.519], [1.582, 5.888, 13.521], [9.007, 12.425, 9.381], [2.679, 9.455, 0.439], [4.51, 7.322, 3.223]]}}, "structure_relaxed_by_dft": {"cubic_cell_side_angstrom": 14.402, "positions_angstrom": {"Ge": [[8.968, 11.288, 3.539], [8.811, 10.112, 10.841], [4.529, 12.439, 3.719], [2.067, 12.235, 3.568], [6.714, 7.667, 4.635], [2.705, 6.311, 11.236], [1.067, 13.565, 5.389], [10.195, 6.578, 11.233], [2.379, 0.726, 6.839], [13.574, 1.385, 9.803], [2.857, 3.517, 13.914], [9.741, 4.074, 8.326], [5.061, 6.029, 11.915], [2.077, 4.159, 10.189], [0.252, 3.655, 4.515], [10.406, 5.082, 2.994], [12.478, 8.253, 13.605], [13.632, 7.302, 9.548], [11.926, 13.116, 5.387], [10.227, 8.518, 9.696], [1.405, 0.381, 9.08], [9.112, 8.173, 7.482], [8.552, 4.598, 14.3], [12.613, 6.61, 11.741], [5.73, 11.512, 1.601], [2.597, 12.079, 0.195], [1.337, 9.834, 12.566], [7.979, 11.832, 6.818], [13.672, 4.729, 12.893], [10.125, 7.604, 2.288], [6.78, 8.949, 10.131], [10.229, 8.72, 0.061], [3.057, 6.181, 5.023], [9.8, 1.064, 6.376], [6.677, 6.443, 10.139], [10.447, 0.353, 12.031], [1.345, 8.278, 10.526], [1.9, 3.086, 6.23], [12.534, 3.646, 5.851], [0.258, 2.96, 11.452], [3.2, 6.664, 7.461], [5.699, 12.954, 7.198], [7.207, 14.324, 9.637], [9.531, 5.897, 6.624], [6.302, 10.122, 13.729], [8.986, 6.908, 13.363], [8.665, 3.252, 12.192], [8.646, 4.917, 10.335]], "Sb": [[0.705, 12.248, 9.499], [11.897, 8.972, 3.802], [3.346, 0.454, 10.948], [6.341, 7.308, 13.874], [12.806, 4.659, 1.053], [9.006, 10.947, 13.412], [5.825, 6.045, 7.646], [0.2, 9.257, 6.37], [12.48, 3.631, 8.576], [12.559, 13.315, 10.573], [6.496, 8.884, 7.37], [13.977, 11.965, 6.92], [5.021, 1.03, 6.591], [13.461, 13.651, 13.274], [1.027, 5.052, 7.947], [0.325, 2.604, 2.053], [5.241, 3.507, 12.677], [4.439, 2.903, 9.941]], "Se": [[2.073, 12.111, 12.252], [6.488, 5.162, 0.985], [0.773, 6.038, 4.279], [4.597, 13.302, 0.341], [0.88, 12.954, 1.589], [11.536, 0.013, 7.538], [9.516, 3.26, 1.547], [3.907, 3.955, 5.22], [1.415, 1.713, 13.177], [11.014, 2.785, 12.099], [11.234, 11.145, 2.525], [13.483, 10.392, 13.18], [4.286, 11.47, 5.933], [2.818, 3.423, 1.869], [13.639, 0.349, 4.413], [8.68, 13.706, 5.229], [11.112, 13.884, 14.23], [10.708, 2.583, 4.701], [8.324, 2.226, 7.838], [5.044, 9.634, 11.66], [12.4, 9.441, 9.405]], "Te": [[4.925, 12.696, 9.743], [2.587, 9.187, 8.27], [10.415, 9.986, 6.107], [12.011, 6.25, 5.978], [8.078, 5.223, 4.542], [1.475, 9.68, 3.941], [4.741, 0.658, 3.85], [13.672, 7.369, 1.402], [7.653, 0.726, 12.301], [7.818, 8.863, 2.501], [7.977, 12.878, 1.539], [1.641, 5.914, 13.615], [9.095, 12.35, 9.334], [2.806, 9.469, 0.407], [4.503, 7.273, 3.202]]}}, "run_times": ["melt and quench on a learned NEP in LAMMPS, and an anneal on PET-MAD-S 1.6, 6 runs (98 to 102 atoms): 1,085 to 1,754 s each on 4 vCPUs (AMD EPYC).", "r²SCAN+rVV10 relaxation in VASP, 6 runs (98 to 102 atoms): 403 to 2,577 s each on 16 vCPUs (AMD EPYC, Intel Xeon).", "r²SCAN response to a field in VASP, 3 runs (98 to 102 atoms): 2,176 to 3,137 s each on 16 vCPUs (AMD EPYC).", "r²SCAN+rVV10 force constants in VASP, 3 runs (98 to 102 atoms): 352 to 769 s each on 16 vCPUs (AMD EPYC, Intel Xeon).", "r²SCAN+rVV10 elastic constants in VASP, 6 runs (98 to 102 atoms): 902 to 2,000 s each on 16 vCPUs (AMD EPYC).", "HSE06 levels in VASP, 4 runs (98 to 102 atoms): 96 to 229 s each on 16 vCPUs (AMD EPYC, Intel Xeon).", "r²SCAN optical spectrum in VASP, 4 runs (98 to 102 atoms): 369 to 605 s each on 16 vCPUs (AMD EPYC).", "r²SCAN response to a field in VASP, with no result: 154 s on 16 vCPUs (AMD EPYC)."]}